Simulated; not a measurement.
{"formula": "SrCa4S5", "space_group": "C2/m", "property": "elastic stiffness", "method": {"name": "r²SCAN, from the stresses under strains of about 1% with the atoms relaxed, at 0 K", "program": "dft", "known_error": "In our tests of r²SCAN on semiconductors and insulators without moments, the bulk modulus was typically 6% from the measured one (167 crystals), and the shear modulus 4%, mostly too high (57)."}, "notes": ["The constants are the independent ones, in Voigt's notation, with x along a and y in the plane of a and b.", "The first three moduli are a polycrystal's, as Hill's means of Reuss's and Voigt's bounds, and they give the sound speeds and the Debye temperature. The hydrostatic bulk modulus is a single crystal's, in the limit of zero pressure. The minimum conductivity is Cahill's estimate of what vibrations alone would carry in the same solid fully disordered, at high temperature, and isn't the crystal's.", "An elastically stable crystal can still have unstable vibrations.", "The remaining notes are on the crystal's structure and ground state.", "The gap in r²SCAN is typically 20 to 30% too narrow, by our tests."], "values": {"bulk_modulus_GPa": 59.1, "shear_modulus_GPa": 40.9, "young_modulus_GPa": 99.7, "poisson_ratio": 0.22, "elastically_stable": true, "elastic_constants_GPa": {"C11": 106, "C12": 39.5, "C13": 32.2, "C22": 111, "C23": 26.8, "C33": 118, "C44": 37.6, "C55": 43.1, "C66": 50.4, "C15": -3.8, "C25": -7.8, "C35": 11.2, "C46": -7.9}, "density_g_per_cm3": 2.83, "hydrostatic_bulk_modulus_GPa": 59.1, "bulk_modulus_bounds_GPa": [59.1, 59.1], "shear_modulus_bounds_GPa": [39.9, 42.0], "universal_anisotropy_index": 0.26, "bulk_over_shear_modulus": 1.44, "young_moduli_along_x_y_z_GPa": [86.8, 92.7, 102], "linear_compressibilities_along_x_y_z_per_TPa": [5.62, 5.64, 5.66], "longitudinal_sound_speed_km_per_s": 6.34, "transverse_sound_speed_km_per_s": 3.81, "mean_sound_speed_km_per_s": 4.21, "debye_temperature_K": 435, "minimum_lattice_thermal_conductivity_W_per_m_K": 0.93}, "structure": {"cell": {"a": 13.527, "b": 4.077, "c": 9.996, "beta": 119.49}, "sites": [["Sr", "2a", 0, 0, 0], ["Ca", "4i", 0.2001, 0, 0.7967], ["Ca", "4i", 0.4008, 0, 0.5986], ["S", "2c", 0, 0, 0.5], ["S", "4i", 0.203, 0, 0.3069], ["S", "4i", 0.3954, 0, 0.1051]], "relaxed_in": "r²SCAN", "starting_structure": "a calculated one from the Alexandria database"}, "ground_state": {"method": "r²SCAN", "program": "dft", "energy_above_hull_meV_per_atom": 11, "magnetic_order": "none"}, "run_times": {"this_property": ["r²SCAN relaxation in a fixed cell for the elastic constants, 8 runs (10 atoms, 108 k-points, 3 steps): 9 to 16 s each on 16 vCPUs (AMD EPYC), summing to 1.7 min."]}}